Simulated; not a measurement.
{"formula": "GeSiS4", "space_group": "I-4", "property": "Raman spectrum", "method": {"name": "harmonic modes at Γ, from force constants, Born charges and Raman tensors by perturbation theory in r²SCAN, with Placzek's formula for a powder's areas at 532 nm and 300 K, off resonance", "program": "The DFT code, with our own scripts for the modes, their symmetries and their areas", "known_error": "In our tests on 40 insulators, half of 110 measured Raman lines were met within 1.4%, and nine in ten within 7%; the line of largest area was the one that is measured strongest in 8 of 10 crystals (whose spectra we took from memory), and no efficiency was set against a measured one."}, "notes": ["Strongest means of largest area. Widths aren't calculated, and a narrow line may stand taller.", "Stability away from Γ wasn't calculated.", "The remaining notes are on the crystal's structure and ground state.", "The gap in r²SCAN is typically 20 to 30% too narrow, by our tests."], "caution": "Some of these results are doubtful; see the notes after them.", "values": {"lines_allowed_by_symmetry": 11, "strongest_line_cm-1": 304, "strongest_line_percent_of_area": 61, "strongest_line_efficiency_1e-9_per_cm_per_sr": 1800, "total_efficiency_1e-9_per_cm_per_sr": 2900, "lines": [{"frequency_cm-1": 112, "symmetry": "E", "area_percent_of_strongest": 17, "kinetic_energy_and_motion": "S 93%"}, {"frequency_cm-1": 167, "symmetry": "A", "area_percent_of_strongest": 1, "kinetic_energy_and_motion": "S 100%"}, {"frequency_cm-1": 170, "symmetry": "B", "area_percent_of_strongest": 7, "kinetic_energy_and_motion": "S 63%, Ge 36%"}, {"frequency_cm-1": 199, "symmetry": "E", "area_percent_of_strongest": 14, "kinetic_energy_and_motion": "S 44%, Ge 33%, Si 23%"}, {"frequency_cm-1": 257, "symmetry": "B", "area_percent_of_strongest": 3, "kinetic_energy_and_motion": "S 54%, Si 32%"}, {"frequency_cm-1": 304, "symmetry": "A", "area_percent_of_strongest": 100, "kinetic_energy_and_motion": "S 100%"}, {"frequency_cm-1": 375, "symmetry": "B", "area_percent_of_strongest": 5, "kinetic_energy_and_motion": "S 81%, Ge 19%; stretches Ge–S"}, {"frequency_cm-1": 389, "symmetry": "E", "area_percent_of_strongest": 5, "kinetic_energy_and_motion": "S 71%, Ge 28%; stretches Ge–S"}, {"frequency_cm-1": 398, "symmetry": "A", "area_percent_of_strongest": 10, "kinetic_energy_and_motion": "S 100%"}, {"frequency_cm-1": 472, "symmetry": "B", "area_percent_of_strongest": 2, "kinetic_energy_and_motion": "Si 54%, S 45%; stretches Si–S"}, {"frequency_cm-1": 527, "symmetry": "E", "area_percent_of_strongest": 1, "kinetic_energy_and_motion": "Si 62%, S 36%; stretches Si–S"}], "optical_modes_by_where_symmetry_allows_them": {"Raman": "3A", "Raman and infrared": "4B + 4E"}, "mean_electronic_permittivity": 5.15}, "structure": {"cell": {"a": 5.62, "c": 8.846}, "sites": [["Ge", "2a", 0, 0, 0], ["Si", "2c", 0, 0.5, 0.25], ["S", "8g", 0.2229, 0.2592, 0.1288]], "relaxed_in": "r²SCAN", "starting_structure": "a calculated one from the Alexandria database"}, "ground_state": {"method": "r²SCAN", "program": "dft", "energy_above_hull_meV_per_atom": 9, "magnetic_order": "none"}, "notes_on_the_results": {"notes": ["With a least direct gap of only 3.00 eV in r²SCAN, the Raman strengths are rough, and in our test a gap of 1.2 eV gave ZnO the wrong strongest line. They grow fast as a gap narrows, so any error in the gap shows in them, and a laser of 2.33 eV that is near the real gap, or above it, gives other strengths, by resonance.", "Polar modes are given at their transverse frequencies, with only the Raman area that is scattered near those. Their longitudinal and oblique waves scatter at other frequencies, up to 562 cm⁻¹, and are left out of the lines, the total and the shares."]}, "run_times": {"this_property": ["r²SCAN DFPT Γ-point phonons, permittivity and Born charges with their ground state (6 atoms, 4×4×4 k-mesh, 4×4×4 k-mesh for the field's response in a reduced basis): 2.7 min on 4 vCPUs (AMD EPYC).", "r²SCAN DFPT Raman tensors and χ⁽²⁾ with their ground state (6 atoms, 3×3×3 k-mesh, 6×6×6 k-mesh for the field's response in a reduced basis): 4.0 min on 16 vCPUs (AMD EPYC).", "Together these used 74 vCPU-minutes."]}}